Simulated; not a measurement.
{"property": "how strain changes a hop's barrier", "host": "zinc-blende GaAs", "formula": "GaAs", "defect": "an interstitial Mn", "symbol": "Mn_i", "method": "Plane-wave PAW DFT, in a supercell of 256 sites with one k-point away from Γ, Gaussian smearing of 0.01 eV and no symmetry, at 0 K and without vibrations, dispersion or spin–orbit coupling. The starts are the lowest form and the highest saddle of the lowest path for long-range travel that a search with elastic bands had found in r²SCAN, without strain and with an older build. r²SCAN relaxed the atoms to 0.005 eV/Å without strain, and to 0.01 at each strain of the series. The saddle, to twice those forces, came from a minimum-mode search that tested its curvature and order once but not its ends, and was mostly followed by relaxations across that mode and our own Newton steps along it. HSE06 and PBEsol each moved the atoms again, without strain. Each method has its own lattice and elastic constants, and its cutoff's middle is 570 eV in r²SCAN, 390 eV in HSE06 and 390 eV in PBEsol. Each relaxed cell was searched for lower electronic states, with an open shell's net spin held. A strained one starts from the unstrained structure and magnetic order, so another form may come lower under strain. Dipoles come from the stress less the perfect supercell's, averaged over the defect's own symmetry. Charged formation energies have Kumagai and Oba's correction, with r²SCAN's static permittivity and its slope in the strain. Their dipoles take the band edge's own slope, in place of the program's estimated offset. A barrier is a plain difference of energies.", "known_error": "This kind missed its check against measurements. The main methods missed five measured migration volumes, all small, by 93% of their mean size on average. Only one was in a host with a gap, germanium, where r²SCAN has the right sign but over twice the size. No saddle's anisotropy was checked. A migration volume can depend on the supercell's size, mostly in oxides and Ge. In r²SCAN a larger supercell changed 13 of 77 migration volumes by over 10% and 0.5 Å³, with a median of 19% among those. Ten of them were among the 32 in oxides, and two among the five in Ge.", "definitions": "Strain and stress are positive in tension. The conventional cell's a lies along x and its b in the plane of x and y, and tensors are listed as xx, yy, zz, yz, xz and xy. The elastic dipole is minus the formation energy's slope in the strain, with the atoms' chemical potentials fixed. The relaxation volume is that energy's slope in the pressure, where 1 Å³ is 6.24 meV/GPa. It's the crystal's change of volume at a fixed number of sites. An atom's listed neighbours are only its nearest, and may leave out bonds that are over about a tenth longer. A charged defect's values depend on where its electrons go, and have the Fermi level tied to the valence band's top unless they name the conduction band. Where a strain splits either edge, dipoles and slopes take its mean. The barrier is the saddle's energy over the lowest form's, which needn't lie beside it, and leaves out the defect's formation. The migration dipole is the saddle's less the mean over the lowest form's orientations, and a positive migration volume means that pressure raises the barrier. Under biaxial strain the crystal is a film on the named plane with a free face, and under uniaxial stress a bar along the named direction with free sides, both by linear elasticity. Planes or directions that are alike in r²SCAN are listed apart where another method tells them apart. They may be alike only by chance. Otherwise that method's state has less symmetry, or a slight distortion was averaged away in r²SCAN, and then which of them is singled out is arbitrary. Slopes are for the printed orientation under each equivalent plane or direction. The series takes at each sign the one that lowers the energy most, as if the defect could turn, and does so for the form and the saddle separately, so it gives the easiest copy of this hop, which needn't be enough for long-range travel. The barrier's slopes hold only while a strain splits the lowest form's orientations by less than kT.", "notes": ["Another form lay within 0.15 eV of the lowest, and could fall below it under strain.", "This charge needn't be the stable one at a given Fermi level."], "host_crystal": {"space_group": "F-43m", "a_b_c_Å": {"r²SCAN": [5.668, 5.668, 5.668], "HSE06": [5.684, 5.684, 5.684], "PBEsol": [5.659, 5.659, 5.659]}, "volume_per_atom_Å3": {"r²SCAN": 22.76, "HSE06": 22.95, "PBEsol": 22.66}, "bulk_modulus_GPa": {"r²SCAN": 72, "HSE06": 72, "PBEsol": 69}, "elastic_constants_in_r²SCAN_GPa": {"C11": 117, "C12": 50, "C44": 60}, "band_gap_eV": {"r²SCAN": 0.96, "HSE06": 1.28, "PBEsol": 0.43}, "gap_under_pressure_meV_per_GPa": {"r²SCAN": 110.7, "HSE06": 117.0, "PBEsol": 107.0}}, "lowest_form": {"charge": 1, "net_spin_μB": 4, "structure_in_r²SCAN": {"point_group_within_0.04_Å": "mm2", "in_words": "One Mn lies between the sites, with 2 As at 2.43 Å, 1 Ga at 2.44 Å and 2 As at 2.71 Å. The largest moments, in μB, are 3.71 on Mn.", "nearest_atoms_Å": ["Mn 0.00 0.00 0.00", "As -1.60 -1.60 0.89", "As 1.60 1.60 0.89", "Ga 0.00 0.00 2.44", "As 1.41 -1.41 -1.85", "As -1.40 1.40 -1.85"]}, "Bader_charges_and_volumes_in_r²SCAN": "Mn +0.75 e and 13.4 Å³; the perfect host's As -0.77 e and 28.9 Å³; the perfect host's Ga +0.77 e and 16.7 Å³", "elastic_dipole_eV": {"r²SCAN": [7.6, 7.6, 7.4, 0.0, 0.0, 2.7], "HSE06": [7.9, 7.9, 7.6, 0.0, 0.0, 2.7], "PBEsol": [6.0, 6.0, 5.9, 0.0, 0.0, 1.9]}, "relaxation_volume_Å3": {"r²SCAN": 16.6, "HSE06": 17.3, "PBEsol": 13.8}, "relaxation_volume_with_the_Fermi_level_at_the_conduction_band_Å3": {"r²SCAN": 34.4, "HSE06": 36.1, "PBEsol": 30.9}}, "saddle": {"charge": 1, "net_spin_μB": 4, "structure_in_r²SCAN": {"point_group_within_0.04_Å": "m", "in_words": "One Mn lies between the sites, with 1 Ga at 2.36 Å, 3 As at 2.48 to 2.59 Å and 2 Ga at 2.65 Å. The largest moments, in μB, are 3.73 on Mn.", "nearest_atoms_Å": ["Mn 0.00 0.00 0.00", "Ga 0.83 0.83 -2.05", "As 2.33 -0.76 -0.34", "As -0.76 2.33 -0.33", "As -0.64 -0.64 2.43", "Ga 0.90 -2.24 1.09", "Ga -2.24 0.90 1.09"]}, "Bader_charges_and_volumes_in_r²SCAN": "Mn +0.73 e and 13.7 Å³", "elastic_dipole_eV": {"r²SCAN": [8.3, 8.3, 9.2, 0.0, 0.0, -2.3], "HSE06": [8.5, 8.5, 9.3, -0.3, -0.3, -2.7], "PBEsol": [6.8, 6.8, 7.9, 0.3, 0.3, -1.4]}, "relaxation_volume_Å3": {"r²SCAN": 19.0, "HSE06": 19.5, "PBEsol": 16.6}, "relaxation_volume_with_the_Fermi_level_at_the_conduction_band_Å3": {"r²SCAN": 36.7, "HSE06": 38.3, "PBEsol": 33.7}}, "hop": {"largest_moves_between_its_ends": "Mn by (-1.3, -1.3, -1.1) Å", "barrier_eV": {"r²SCAN": 0.31, "HSE06": 0.31, "PBEsol": 0.33}, "migration_dipole_eV": {"r²SCAN": [0.7, 0.7, 1.7, 0.0, 0.0, -2.3], "HSE06": [0.7, 0.7, 1.5, -0.3, -0.3, -2.7], "PBEsol": [0.9, 0.9, 1.9, 0.3, 0.3, -1.4]}, "migration_volume_Å3": {"r²SCAN": 2.3, "HSE06": 2.2, "PBEsol": 2.8}, "slopes_of_the_barrier": {"meV_per_%_of_biaxial_strain": {"(0 0 1)": {"r²SCAN": 0, "HSE06": -2, "PBEsol": 0}, "(0 1 0), (1 0 0)": {"r²SCAN": -18, "HSE06": -16, "PBEsol": -20}}, "meV_per_%_of_strain_under_uniaxial_stress": {"[1 1 0]": {"r²SCAN": 23, "HSE06": 27, "PBEsol": 14}, "[1 -1 0]": {"r²SCAN": -24, "HSE06": -28, "PBEsol": -14}, "[1 0 -1], [0 1 -1]": {"r²SCAN": -9, "HSE06": -11, "PBEsol": -7}, "[0 1 1], [1 0 1]": {"r²SCAN": -9, "HSE06": -5, "PBEsol": -13}}}, "classical_rates_with_an_assumed_prefactor_of_1e13_per_s": {"at_400_°C": {"log10_of_hops_per_s": {"r²SCAN": 10.6, "HSE06": 10.6, "PBEsol": 10.6}, "factor_at_1_GPa_of_pressure": {"r²SCAN": 0.78, "HSE06": 0.79, "PBEsol": 0.74}, "range_of_the_methods_in_decades": 0.1}}}, "agreement_of_the_methods": "Each of the defect's volumes and slopes has 3 methods. Of the 10 that aren't close to zero, they agree on every sign, and their range is a median 22% of the largest size.", "series_in_r²SCAN": {"hydrostatic_pressure": {"volume_change_%": [-1.5, 0.0, 1.5], "pressure_GPa": [1.13, 0.0, -1.05], "lowest_form": {"mean_distance_from_Mn_to_its_4_nearest_As_Å": [2.558, 2.572, 2.586]}, "saddle": {"mean_distance_from_Mn_to_its_3_nearest_Ga_Å": [2.535, 2.552, 2.568]}, "barrier_eV": [0.332, 0.315, 0.3]}, "biaxial_strain_on_(0 0 1)_unless_another_is_named": {"strain_%": [-2.0, -1.0, 0.0, 1.0, 2.0], "stress_GPa": [-2.68, -1.29, 0.0, 1.2, 2.31], "volume_change_per_unit_strain": 1.15, "lowest_form": {"plane": ["(0 1 0)", "(0 1 0)", null, "(0 0 1)", "(0 0 1)"], "mean_distance_from_Mn_to_its_4_nearest_As_Å": [2.547, 2.559, 2.572, 2.578, 2.583]}, "saddle": {"plane": ["(0 0 1)", "(0 0 1)", null, "(0 1 0)", "(0 1 0)"], "mean_distance_from_Mn_to_its_3_nearest_Ga_Å": [2.528, 2.539, 2.552, 2.565, 2.579]}, "barrier_eV": [0.318, 0.316, 0.315, 0.298, 0.279]}, "uniaxial_stress_along_[1 1 0]_unless_another_is_named": {"strain_%": [-1.0, 0.0, 1.0], "stress_GPa": [-1.26, 0.0, 1.19], "volume_change_per_unit_strain": 0.56, "lowest_form": {"direction": ["[1 -1 0]", null, "[1 1 0]"], "mean_distance_from_Mn_to_its_4_nearest_As_Å": [2.57, 2.572, 2.576]}, "saddle": {"direction": ["[1 1 0]", null, "[1 -1 0]"], "mean_distance_from_Mn_to_its_3_nearest_Ga_Å": [2.551, 2.552, 2.563]}, "barrier_eV": [0.317, 0.315, 0.32]}}, "run_times": ["r²SCAN relaxation and search for lower states of the perfect supercell, in the DFT code (256 atoms): 332 s on 32 vCPUs (AMD EPYC).", "r²SCAN relaxation and search for lower states, in the DFT code (257 atoms): 1,389 s on 32 vCPUs (AMD EPYC 9755).", "r²SCAN relaxations and searches for lower states under strain of the perfect supercell, in the DFT code, 5 runs (256 atoms): 586 to 1,171 s each on 32 vCPUs (AMD EPYC).", "r²SCAN relaxations and searches for lower states under strain, in the DFT code (257 atoms): 11,017 s on 32 vCPUs (Intel Xeon).", "r²SCAN saddle search and search for lower states, in the DFT code (257 atoms): 7,777 s on 32 vCPUs (Intel Xeon).", "r²SCAN saddle searches and searches for lower states under strain, in the DFT code (257 atoms): 12,422 s on 32 vCPUs (AMD EPYC 9755).", "HSE06 relaxation and search for lower states of the perfect supercell, in the DFT code (256 atoms): 90 s on one H200.", "HSE06 relaxation and search for lower states, in the DFT code (257 atoms): 114 s on one H100.", "HSE06 saddle search and search for lower states, in the DFT code (257 atoms): 159 s on one H100.", "PBEsol relaxation and search for lower states of the perfect supercell, in the DFT code (256 atoms): 171 s on 32 vCPUs (AMD EPYC).", "PBEsol relaxation and search for lower states, in the DFT code (257 atoms): 699 s on 32 vCPUs (AMD EPYC 9755).", "PBEsol saddle search and search for lower states, in the DFT code (257 atoms): 5,006 s on 32 vCPUs (AMD EPYC 9755)."]}